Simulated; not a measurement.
{"formula": "C14H14CoN2O4", "space_group": "P-1", "property": "relaxed structure and formation energy", "method": {"name": "r²SCAN+rVV10", "program": "dft", "known_error": "On molecular and organic crystals with hydrogen in our tests, none with a Hubbard U, it put 14 formation energies 0.1 eV per atom below their measured enthalpies, and made volumes 5% too small, on average. Its competing phases and elements may have used one too. Put on one zero, their energies agreed within 0.13 meV per atom in nine of ten, but about one magnetic run in fifty ended in another state."}, "notes": ["The hull is built from a list of measured and predicted phases of these elements, in the same method. Most of those were relaxed by a learned potential and then loosely by DFT, which in a few left the potential's cell as it was.", "In our tests the cohesive energies of 22 transition metals missed by 0.4 eV per atom on average, and a compound carries its elements' errors in proportion.", "The formation energy leaves out zero-point energy, which matters with so much hydrogen.", "An organic compound can lie far above the hull and still keep, since its bonds change only over high barriers.", "The groups are judged by their atoms' distances, and leave out bonds to metals.", "A label such as N1 counts that element's sites, in the structure's order.", "The formation energy is relative to N₂ molecules, H₂ molecules, ferromagnetic fcc Co (lower in r²SCAN+rVV10 than its usual form), graphite and O₂ molecules.", "Our list of phases has no other structure of this formula, so none was compared.", "Its gap is called direct or indirect in the zone of the magnetic cell, which is twice as large as the crystal's primitive cell and folds its bands.", "Without a U, the gap in r²SCAN+rVV10 of a compound with moments on an open d shell can be several times too narrow.", "r²SCAN+rVV10 can choose the wrong magnetic order, or give one to a crystal that really has none."], "structure": {"cell": {"a": 7.8, "b": 8.944, "c": 10.484, "alpha": 109.18, "beta": 99.83, "gamma": 99.99}, "sites": [["N", "2i", 0.158, 0.176, 0.3344], ["N", "2i", 0.1712, 0.7969, 0.9698], ["H", "2i", -0.0183, 0.6262, 0.9964], ["H", "2i", 0.0382, 0.5951, 0.2235], ["H", "2i", 0.0323, 0.9752, 0.6209], ["H", "2i", 0.0439, 0.7678, 0.4014], ["H", "2i", 0.3131, 0.3641, 0.8852], ["H", "2i", 0.3418, 0.3474, 0.3042], ["H", "2i", 0.3489, 0.5725, 0.5186], ["H", "2i", 0.3647, 0.7453, 0.7034], ["H", "2i", 0.3655, 0.9449, 0.9227], ["H", "2i", 0.3454, 0.1199, 0.6165], ["H", "2i", 0.4199, 0.4162, 0.0649], ["H", "2i", 0.4777, 0.2657, 0.9339], ["H", "2i", 0.4888, 0.8356, 0.4731], ["H", "2i", 0.4927, 0.6897, 0.3137], ["Co", "2i", 0.1672, 0.984, 0.155], ["C", "2i", 0.0458, 0.266, 0.5387], ["C", "2i", 0.0513, 0.148, 0.4159], ["C", "2i", 0.0534, 0.5227, 0.8031], ["C", "2i", 0.0635, 0.6466, 0.927], ["C", "2i", 0.1559, 0.4239, 0.5826], ["C", "2i", 0.1607, 0.5523, 0.7153], ["C", "2i", 0.2261, 0.1855, 0.9717], ["C", "2i", 0.2604, 0.3279, 0.3741], ["C", "2i", 0.2629, 0.4531, 0.4948], ["C", "2i", 0.2749, 0.7084, 0.7615], ["C", "2i", 0.2762, 0.8247, 0.8873], ["C", "2i", 0.3669, 0.3178, 0.9633], ["C", "2i", 0.388, 0.887, 0.293], ["C", "2i", 0.4844, 0.1793, 0.6287], ["O", "2i", 0.0948, 0.1108, 0.8674], ["O", "2i", 0.2215, 0.8452, 0.2845], ["O", "2i", 0.2499, 0.1572, 0.0824], ["O", "2i", 0.4446, 0.9816, 0.2343]], "relaxed_in": "r²SCAN+rVV10", "before_relaxation": {"source": "a measured one from the Crystallography Open Database", "space_group": "P-1", "cell": {"a": 7.996, "b": 9.128, "c": 10.676, "alpha": 109.79, "beta": 99.9, "gamma": 100.98}, "sites": [["N", "2i", 0.1564, 0.173, 0.3354], ["N", "2i", 0.1756, 0.7952, 0.9643], ["H", "2i", 0.0034, 0.6229, 0.9798], ["H", "2i", 0.0142, 0.5814, 0.2231], ["H", "2i", 0.0239, 0.9566, 0.6134], ["H", "2i", 0.0273, 0.7616, 0.4114], ["H", "2i", 0.3134, 0.3468, 0.8965], ["H", "2i", 0.3308, 0.3458, 0.3226], ["H", "2i", 0.3357, 0.5504, 0.5204], ["H", "2i", 0.3421, 0.731, 0.7023], ["H", "2i", 0.3491, 0.9258, 0.9081], ["H", "2i", 0.3779, 0.1127, 0.6079], ["H", "2i", 0.4003, 0.407, 0.0546], ["H", "2i", 0.4612, 0.2749, 0.9488], ["H", "2i", 0.4681, 0.8186, 0.447], ["H", "2i", 0.499, 0.7121, 0.3076], ["Co", "2i", 0.1697, 0.9817, 0.153], ["C", "2i", 0.0476, 0.2638, 0.5368], ["C", "2i", 0.0511, 0.1463, 0.4148], ["C", "2i", 0.0606, 0.5206, 0.8007], ["C", "2i", 0.0719, 0.645, 0.923], ["C", "2i", 0.1567, 0.42, 0.5816], ["C", "2i", 0.1626, 0.55, 0.7135], ["C", "2i", 0.2246, 0.185, 0.9786], ["C", "2i", 0.2584, 0.3235, 0.377], ["C", "2i", 0.2622, 0.4477, 0.4966], ["C", "2i", 0.2715, 0.7056, 0.7567], ["C", "2i", 0.2746, 0.8229, 0.8811], ["C", "2i", 0.3623, 0.3152, 0.9687], ["C", "2i", 0.3828, 0.8856, 0.2899], ["C", "2i", 0.4962, 0.1799, 0.6341], ["O", "2i", 0.0913, 0.1134, 0.8791], ["O", "2i", 0.2192, 0.83, 0.2667], ["O", "2i", 0.2553, 0.1577, 0.0866], ["O", "2i", 0.4424, 0.9931, 0.2489]]}}, "values": {"formation_energy_eV_per_atom": -0.288, "energy_above_hull_meV_per_atom": 165, "cohesive_energy_eV_per_atom": 5.05, "band_gap_eV": 1.21, "gap_is_direct": true, "least_direct_gap_eV": 1.21, "density_g_per_cm3": 1.68, "volume_Å3_per_atom": 9.42, "magnetic_order": "antiferromagnetic", "kind_of_order_is_decided_in_this_method": true, "net_moment_μB_per_formula_unit": 0.0, "covalent_groups_of_non_metals_per_formula_unit": {"C10H8N2": 1, "C2H3O2": 2}, "dimensions_of_bonding": 1, "is_polar": false, "nearest_neighbours_Å": {"H–C": 1.08, "C–O": 1.26, "N–C": 1.34, "C–C": 1.38, "Co–O": 2.0}, "neighbours": {"N1 and N2": "2 C at 1.34 Å (117° apart) and 1 Co at 2.11 to 2.12 Å", "H1, H2, H3, H4, H5, H6, H7, H8, H9, H10, H11, H12, H13 and H14": "1 C at 1.08 to 1.09 Å", "Co": "4 O at 2.00 to 2.19 Å and 2 N at 2.11 and 2.12 Å", "C1, C3, C9 and C10": "1 H at 1.08 Å and 2 C at 1.38 to 1.40 Å (C–C–C 119 to 120°)", "C2, C4, C8 and C11": "1 H at 1.08 Å, 1 N at 1.34 Å and 1 C at 1.38 Å (N–C–C 123 to 124°)", "C5 and C6": "3 C at 1.40 to 1.47 Å", "C7 and C13": "2 O at 1.26 to 1.27 Å (120 to 125° apart) and 1 C at 1.50 Å", "C12 and C14": "3 H at 1.09 Å and 1 C at 1.50 Å", "O1, O2, O3 and O4": "1 C at 1.26 to 1.27 Å and 1 Co at 2.00 to 2.19 Å (C–O–Co 89 to 140°)"}, "shortest_distances_of_other_pairs_Å": {"Co–Co": 3.93}, "lowest_mixture_of_other_formulas": [{"formula": "NH3·H2O", "space_group": "Pbca", "share_of_atoms": 0.4, "formation_energy_eV_per_atom": -0.675}, {"formula": "C", "share_of_atoms": 0.4}, {"formula": "H2O", "space_group": "R-3", "share_of_atoms": 0.171, "formation_energy_eV_per_atom": -1.067, "structure_is_from": "the Materials Project"}, {"formula": "Co", "share_of_atoms": 0.029}], "energy_above_that_mixture_meV_per_atom": 165}, "measured": ["Measured at 223 K: a = 7.996 Å, b = 9.128 Å, c = 10.676 Å, α = 109.79°, β = 99.90° and γ = 100.98° (Inorganic Chemistry, 1998; COD 4322970). The relaxed volume is 5.2% smaller. In the measured cell, the relaxed fractional coordinates put every atom but H within 0.19 Å of its measured place, and every H within 0.31 Å. A measured place of H is often rough, above all where it was found with X-rays, which hardly see H and put it too near the atom that it is bonded to."], "notes_on_the_results": {"notes": ["DFT reaches this structure both by itself and after a learned potential has taken the relaxation's first steps. No distortion of lower symmetry was looked for, except any that an order of spins or orbitals brings, so the crystal may be unstable against one.", "Its volume ends 5% smaller than in the measured structure from which it began. The calculation leaves out thermal and zero-point expansion.", "The strongest bonds, judged by their lengths, form chains, and the shortest contact between those is H–O at 2.17 Å. Between atoms other than H it is C–O at 3.20 Å."]}, "run_times": {"relaxation_and_ground_state": ["The learned potential PET-OMat, first guess at the structure, which DFT may not use (70 atoms): 57 s on 4 vCPUs (AMD EPYC).", "r²SCAN+rVV10 single point, 24 runs: from 10 s (70 atoms, 12 k-points, light settings) to 35 s (140 atoms, 9 k-points, spin-polarised, light settings) on 16 vCPUs (AMD EPYC), summing to 9.0 min.", "r²SCAN+rVV10 relaxation, 6 runs (spin-polarised): from 47 s (70 atoms, 18 k-points, 5 steps) to 3.3 min (140 atoms, 48 k-points, 3 steps) on 16 vCPUs (AMD EPYC), summing to 9.1 min.", "r²SCAN+rVV10 single point with band energies, 2 runs (140 atoms, 48 k-points, spin-polarised): 3.3 min (bands at 14 k-points) and 3.8 min (bands at 52 k-points) on 16 vCPUs (AMD EPYC).", "Together these used 6.8 vCPU-hours."]}}